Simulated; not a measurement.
{"material": "amorphous Si₂Ta₂O₉ on GaN", "family": "amorphous insulators on GaN and silicon carbide", "design": {"channel": "GaN", "host": "Si", "guest": "Ta", "share": 0.5, "nitrogen": 0}, "what": "one periodic stack of amorphous Si₂Ta₂O₉ and GaN(0001), with two interfaces", "formula": "Ga120Ta18H18N120O90Si18", "method": "Quenched from the melt with the learned potential PET-MAD, and partly relaxed in r²SCAN with the channel's inner planes held. The barriers use this stack's line-up, HSE06 edges for the channel, and dielectric-dependent PBE0 edges for the vibrating glass. The channel is two mirrored halves, whose backs are capped with hydrogen and face each other across a gap.", "check_against_measurements": {"summary": "Barriers for holes were compared with 18 photoemission values from three groups, mostly of simple oxides on GaN. A change of insulator within one group's values was 0.63 eV off, against 1.03 eV for predicting no change, but among the metal oxides alone it was hardly better than predicting no change. Barriers for electrons failed the same check (1.6 eV off, no better than no change), and oxynitrides, the interface's own dipole and the other properties are unchecked.", "properties": {"barrier for holes": {"bar": "missed, with an error in a change of 0.63 eV, where 0.5 was allowed and predicting no change gives 1.03", "least_change_taken_as_resolved": "0.65 eV"}}, "failed": {"barrier for electrons": "an error in a change of 1.63 eV, against a bar of 0.50 and 1.60 for predicting no change"}}, "known_limit": "Against 12 measured cases on GaN and SiC, ten of this method's conduction edges were within about 0.8 eV, as often high as low. MgO's was about 3 eV too low, and that of an oxide of Al and Ti 1.5 eV too high. So a change in the barrier for electrons between insulators was no better than predicting none.", "caveats": ["By our own rule, a cell is partly crystallised if its cations' strongest Bragg peak is over half a perfect crystal's. Glassy ones have 0.15 to 0.4 of it, and some lie between.", "The hybrid's gaps of these glasses can miss those of real films by about 2 eV either way. Silica's is 9.9 eV against a measured 8.9 (Afanas'ev and Stesmans, 2000), and MgO's barriers on GaN are 2.3 eV for holes and 0.1 for electrons, against a measured 1.2 and 2.8 (Supardan and colleagues, 2019)."], "against_photoemission": "This very pair wasn't compared. In the check's SiO₂ on GaN, the barrier for holes is within 0.1 eV of the median of 2 series of measurements (whose values span 1.2 eV). In the check's Ta₂O₅ on GaN, the insulator's conduction edge over the channel's valence edge is 0.78 eV above one group's measured value, and the barrier for holes is 0.44 eV above one group's measured value. This design may miss by another amount.", "quench_ps": 13.8, "partly_crystallised": false, "strongest_bragg_peak_of_the_cations": 0.304, "barriers_ev": {"electrons": 1.032, "holes": 2.571}, "r2scan_gap_at_one_k_point_ev": 2.23, "largest_force_left_ev_angstrom": 0.047, "structure_from_learned_potential": {"lattice_angstrom": [[9.567, 5.524, 0.0], [-9.567, 5.524, 0.0], [0.0, 0.0, 48.04]], "sites_fractional": [["Ga", 0.0091, 0.5068, 0.5812], ["Ga", 0.1692, 0.8391, 0.586], ["Ga", 0.005, 0.0064, 0.583], ["Ga", 0.1701, 0.3368, 0.5832], ["Ga", 0.3328, 0.6709, 0.5854], ["Ga", 0.3361, 0.1702, 0.5842], ["Ga", 0.4988, 0.5029, 0.5849], ["Ga", 0.6732, 0.8468, 0.581], ["Ga", 0.5016, 0.0015, 0.5836], ["Ga", 0.6628, 0.3294, 0.5864], ["Ga", 0.8346, 0.6717, 0.5839], ["Ga", 0.8418, 0.1773, 0.5863], ["N", 0.1739, 0.6798, 0.5699], ["N", 0.3339, 0.0036, 0.5707], ["N", 0.1735, 0.1729, 0.5702], ["N", 0.3345, 0.5056, 0.5712], ["N", 0.4997, 0.836, 0.5697], ["N", 0.5019, 0.3382, 0.5709], ["N", 0.6665, 0.6716, 0.5714], ["N", 0.8429, 0.0119, 0.57], ["N", 0.6716, 0.1689, 0.5715], ["N", 0.8327, 0.5004, 0.5729], ["N", 0.0018, 0.8367, 0.5711], ["N", 0.0048, 0.3362, 0.5688], ["Ga", 0.1689, 0.6696, 0.53], ["Ga", 0.3329, 1.0, 0.5304], ["Ga", 0.1682, 0.1679, 0.5299], ["Ga", 0.3333, 0.5011, 0.5305], ["Ga", 0.4988, 0.8335, 0.5298], ["Ga", 0.5002, 0.3337, 0.5305], ["Ga", 0.6661, 0.6667, 0.5303], ["Ga", 0.8354, 0.003, 0.5298], ["Ga", 0.668, 0.167, 0.5308], ["Ga", 0.8325, 0.4992, 0.5308], ["Ga", 0.001, 0.8338, 0.5304], ["Ga", 0.0002, 0.3324, 0.5295], ["N", 0.0, 0.5, 0.5167], ["N", 0.1667, 0.8333, 0.5167], ["N", 0.0, 0.0, 0.5167], ["N", 0.1667, 0.3333, 0.5167], ["N", 0.3333, 0.6667, 0.5167], ["N", 0.3333, 0.1667, 0.5167], ["N", 0.5, 0.5, 0.5167], ["N", 0.6667, 0.8333, 0.5167], ["N", 0.5, 0.0, 0.5167], ["N", 0.6667, 0.3333, 0.5167], ["N", 0.8333, 0.6667, 0.5167], ["N", 0.8333, 0.1667, 0.5167], ["Ga", 0.0, 0.5, 0.4759], ["Ga", 0.1667, 0.8333, 0.4759], ["Ga", 0.0, 0.0, 0.4759], ["Ga", 0.1667, 0.3333, 0.4759], ["Ga", 0.3333, 0.6667, 0.4759], ["Ga", 0.3333, 0.1667, 0.4759], ["Ga", 0.5, 0.5, 0.4759], ["Ga", 0.6667, 0.8333, 0.4759], ["Ga", 0.5, 0.0, 0.4759], ["Ga", 0.6667, 0.3333, 0.4759], ["Ga", 0.8333, 0.6667, 0.4759], ["Ga", 0.8333, 0.1667, 0.4759], ["N", 0.1667, 0.6667, 0.4626], ["N", 0.3333, 1.0, 0.4626], ["N", 0.1667, 0.1667, 0.4626], ["N", 0.3333, 0.5, 0.4626], ["N", 0.5, 0.8333, 0.4626], ["N", 0.5, 0.3333, 0.4626], ["N", 0.6667, 0.6667, 0.4626], ["N", 0.8333, 1.0, 0.4626], ["N", 0.6667, 0.1667, 0.4626], ["N", 0.8333, 0.5, 0.4626], ["N", 0.0, 0.8333, 0.4626], ["N", 1.0, 0.3333, 0.4626], ["Ga", 0.1667, 0.6667, 0.4219], ["Ga", 0.3333, 1.0, 0.4219], ["Ga", 0.1667, 0.1667, 0.4219], ["Ga", 0.3333, 0.5, 0.4219], ["Ga", 0.5, 0.8333, 0.4219], ["Ga", 0.5, 0.3333, 0.4219], ["Ga", 0.6667, 0.6667, 0.4219], ["Ga", 0.8333, 1.0, 0.4219], ["Ga", 0.6667, 0.1667, 0.4219], ["Ga", 0.8333, 0.5, 0.4219], ["Ga", 0.0, 0.8333, 0.4219], ["Ga", 1.0, 0.3333, 0.4219], ["N", 0.0, 0.5, 0.4085], ["N", 0.1667, 0.8333, 0.4085], ["N", 0.0, 0.0, 0.4085], ["N", 0.1667, 0.3333, 0.4085], ["N", 0.3333, 0.6667, 0.4085], ["N", 0.3333, 0.1667, 0.4085], ["N", 0.5, 0.5, 0.4085], ["N", 0.6667, 0.8333, 0.4085], ["N", 0.5, 0.0, 0.4085], ["N", 0.6667, 0.3333, 0.4085], ["N", 0.8333, 0.6667, 0.4085], ["N", 0.8333, 0.1667, 0.4085], ["Ga", 0.0, 0.5, 0.3678], ["Ga", 0.1667, 0.8333, 0.3678], ["Ga", 0.0, 0.0, 0.3678], ["Ga", 0.1667, 0.3333, 0.3678], ["Ga", 0.3333, 0.6667, 0.3678], ["Ga", 0.3333, 0.1667, 0.3678], ["Ga", 0.5, 0.5, 0.3678], ["Ga", 0.6667, 0.8333, 0.3678], ["Ga", 0.5, 0.0, 0.3678], ["Ga", 0.6667, 0.3333, 0.3678], ["Ga", 0.8333, 0.6667, 0.3678], ["Ga", 0.8333, 0.1667, 0.3678], ["N", 0.1667, 0.6667, 0.3545], ["N", 0.3333, 1.0, 0.3545], ["N", 0.1667, 0.1667, 0.3545], ["N", 0.3333, 0.5, 0.3545], ["N", 0.5, 0.8333, 0.3545], ["N", 0.5, 0.3333, 0.3545], ["N", 0.6667, 0.6667, 0.3545], ["N", 0.8333, 1.0, 0.3545], ["N", 0.6667, 0.1667, 0.3545], ["N", 0.8333, 0.5, 0.3545], ["N", 0.0, 0.8333, 0.3545], ["N", 1.0, 0.3333, 0.3545], ["H", 0.3333, 1.0, 0.3332], ["H", 0.1667, 0.1667, 0.3332], ["H", 0.3333, 0.5, 0.3332], ["H", 0.5, 0.8333, 0.3332], ["H", 0.6667, 0.6667, 0.3332], ["H", 0.6667, 0.1667, 0.3332], ["H", 0.8333, 0.5, 0.3332], ["H", 0.0, 0.8333, 0.3332], ["H", 1.0, 0.3333, 0.3332], ["Ga", 0.0026, 0.4941, 0.0013], ["Ga", 0.1601, 0.8256, 1.0], ["Ga", 0.9973, 0.992, 0.0003], ["Ga", 0.1594, 0.3226, 0.0001], ["Ga", 0.3327, 0.6658, 0.0011], ["Ga", 0.329, 0.1631, 0.001], ["Ga", 0.4916, 0.4896, 0.9996], ["Ga", 0.6633, 0.8246, 0.9978], ["Ga", 0.4982, 0.9999, 0.0006], ["Ga", 0.6633, 0.3367, 0.9984], ["Ga", 0.8297, 0.6657, 0.0009], ["Ga", 0.8276, 0.1605, 0.002], ["N", 0.1672, 0.6625, 0.0144], ["N", 0.3287, 0.9938, 0.0127], ["N", 0.1624, 0.1617, 0.015], ["N", 0.3259, 0.4954, 0.012], ["N", 0.499, 0.8317, 0.0129], ["N", 0.4963, 0.3275, 0.0143], ["N", 0.6561, 0.6582, 0.0136], ["N", 0.8274, 0.9911, 0.0125], ["N", 0.6625, 0.1683, 0.0129], ["N", 0.836, 0.4994, 0.0123], ["N", 0.9983, 0.8284, 0.0146], ["N", 0.9965, 0.3265, 0.0145], ["Ga", 0.167, 0.6665, 0.0544], ["Ga", 0.3323, 0.9991, 0.0536], ["Ga", 0.1663, 0.1661, 0.0544], ["Ga", 0.3324, 0.4991, 0.0535], ["Ga", 0.5005, 0.8332, 0.0537], ["Ga", 0.4998, 0.3327, 0.0541], ["Ga", 0.6649, 0.6659, 0.0538], ["Ga", 0.8327, 0.998, 0.0535], ["Ga", 0.6659, 0.1677, 0.0538], ["Ga", 0.8335, 0.5, 0.0535], ["Ga", 0.0003, 0.8331, 0.0543], ["Ga", 0.0004, 0.3327, 0.0545], ["N", 0.0, 0.5, 0.0674], ["N", 0.1667, 0.8333, 0.0674], ["N", 0.0, 0.0, 0.0674], ["N", 0.1667, 0.3333, 0.0674], ["N", 0.3333, 0.6667, 0.0674], ["N", 0.3333, 0.1667, 0.0674], ["N", 0.5, 0.5, 0.0674], ["N", 0.6667, 0.8333, 0.0674], ["N", 0.5, 0.0, 0.0674], ["N", 0.6667, 0.3333, 0.0674], ["N", 0.8333, 0.6667, 0.0674], ["N", 0.8333, 0.1667, 0.0674], ["Ga", 0.0, 0.5, 0.1081], ["Ga", 0.1667, 0.8333, 0.1081], ["Ga", 0.0, 0.0, 0.1081], ["Ga", 0.1667, 0.3333, 0.1081], ["Ga", 0.3333, 0.6667, 0.1081], ["Ga", 0.3333, 0.1667, 0.1081], ["Ga", 0.5, 0.5, 0.1081], ["Ga", 0.6667, 0.8333, 0.1081], ["Ga", 0.5, 0.0, 0.1081], ["Ga", 0.6667, 0.3333, 0.1081], ["Ga", 0.8333, 0.6667, 0.1081], ["Ga", 0.8333, 0.1667, 0.1081], ["N", 0.1667, 0.6667, 0.1214], ["N", 0.3333, 1.0, 0.1214], ["N", 0.1667, 0.1667, 0.1214], ["N", 0.3333, 0.5, 0.1214], ["N", 0.5, 0.8333, 0.1214], ["N", 0.5, 0.3333, 0.1214], ["N", 0.6667, 0.6667, 0.1214], ["N", 0.8333, 1.0, 0.1214], ["N", 0.6667, 0.1667, 0.1214], ["N", 0.8333, 0.5, 0.1214], ["N", 0.0, 0.8333, 0.1214], ["N", 1.0, 0.3333, 0.1214], ["Ga", 0.1667, 0.6667, 0.1622], ["Ga", 0.3333, 1.0, 0.1622], ["Ga", 0.1667, 0.1667, 0.1622], ["Ga", 0.3333, 0.5, 0.1622], ["Ga", 0.5, 0.8333, 0.1622], ["Ga", 0.5, 0.3333, 0.1622], ["Ga", 0.6667, 0.6667, 0.1622], ["Ga", 0.8333, 1.0, 0.1622], ["Ga", 0.6667, 0.1667, 0.1622], ["Ga", 0.8333, 0.5, 0.1622], ["Ga", 0.0, 0.8333, 0.1622], ["Ga", 1.0, 0.3333, 0.1622], ["N", 0.0, 0.5, 0.1755], ["N", 0.1667, 0.8333, 0.1755], ["N", 0.0, 0.0, 0.1755], ["N", 0.1667, 0.3333, 0.1755], ["N", 0.3333, 0.6667, 0.1755], ["N", 0.3333, 0.1667, 0.1755], ["N", 0.5, 0.5, 0.1755], ["N", 0.6667, 0.8333, 0.1755], ["N", 0.5, 0.0, 0.1755], ["N", 0.6667, 0.3333, 0.1755], ["N", 0.8333, 0.6667, 0.1755], ["N", 0.8333, 0.1667, 0.1755], ["Ga", 0.0, 0.5, 0.2162], ["Ga", 0.1667, 0.8333, 0.2162], ["Ga", 0.0, 0.0, 0.2162], ["Ga", 0.1667, 0.3333, 0.2162], ["Ga", 0.3333, 0.6667, 0.2162], ["Ga", 0.3333, 0.1667, 0.2162], ["Ga", 0.5, 0.5, 0.2162], ["Ga", 0.6667, 0.8333, 0.2162], ["Ga", 0.5, 0.0, 0.2162], ["Ga", 0.6667, 0.3333, 0.2162], ["Ga", 0.8333, 0.6667, 0.2162], ["Ga", 0.8333, 0.1667, 0.2162], ["N", 0.1667, 0.6667, 0.2296], ["N", 0.3333, 1.0, 0.2296], ["N", 0.1667, 0.1667, 0.2296], ["N", 0.3333, 0.5, 0.2296], ["N", 0.5, 0.8333, 0.2296], ["N", 0.5, 0.3333, 0.2296], ["N", 0.6667, 0.6667, 0.2296], ["N", 0.8333, 1.0, 0.2296], ["N", 0.6667, 0.1667, 0.2296], ["N", 0.8333, 0.5, 0.2296], ["N", 0.0, 0.8333, 0.2296], ["N", 1.0, 0.3333, 0.2296], ["H", 0.3333, 1.0, 0.2508], ["H", 0.1667, 0.1667, 0.2508], ["H", 0.3333, 0.5, 0.2508], ["H", 0.5, 0.8333, 0.2508], ["H", 0.6667, 0.6667, 0.2508], ["H", 0.6667, 0.1667, 0.2508], ["H", 0.8333, 0.5, 0.2508], ["H", 0.0, 0.8333, 0.2508], ["H", 1.0, 0.3333, 0.2508], ["Ta", 0.4631, 0.4866, 0.6611], ["O", 0.5043, 0.3146, 0.9176], ["Si", 0.5624, 0.427, 0.9436], ["O", 0.1354, 0.3676, 0.9121], ["Si", 0.138, 0.8396, 0.6566], ["O", 0.9901, 0.6121, 0.8656], ["O", 0.4676, 0.1143, 0.6682], ["Si", 0.1109, 0.4148, 0.7419], ["O", 0.9088, 0.1266, 0.9123], ["O", 0.5195, 0.7158, 0.7621], ["O", 0.9477, 0.9173, 0.7315], ["O", 0.2677, 0.5303, 0.7365], ["O", 0.4558, 0.4498, 0.9628], ["Ta", 0.9357, 0.547, 0.902], ["O", 0.6515, 0.718, 0.8098], ["Ta", 0.3866, 0.3135, 0.8395], ["Ta", 0.8956, 0.5089, 0.8322], ["O", 0.9029, 0.1546, 0.815], ["Si", 0.5887, 0.3012, 0.8915], ["O", 0.3971, 0.8963, 0.9064], ["O", 0.452, 0.0656, 0.7256], ["O", 0.6635, 0.7773, 0.7166], ["O", 0.0001, 0.2763, 0.8628], ["O", 0.8265, 0.692, 0.6219], ["O", 0.6135, 0.8261, 0.9602], ["O", 0.0578, 0.4387, 0.6633], ["O", 0.4418, 0.2626, 0.755], ["O", 0.8154, 0.7354, 0.9678], ["O", 0.5016, 0.9973, 0.9612], ["O", 0.3299, 0.1467, 0.624], ["O", 0.6489, 0.5769, 0.927], ["O", 0.4923, 0.4977, 0.7291], ["Si", 0.3905, 0.098, 0.753], ["O", 0.1622, 0.1373, 0.9176], ["Ta", 0.2835, 0.7024, 0.8264], ["O", 0.3944, 0.7051, 0.6226], ["O", 0.8566, 0.8288, 0.681], ["O", 0.8347, 0.0403, 0.7075], ["Si", 0.3991, 0.0302, 0.8138], ["O", 0.0626, 0.4901, 0.9639], ["Si", 0.5132, 0.6371, 0.7899], ["O", 0.6305, 0.707, 0.6514], ["O", 0.378, 0.6289, 0.807], ["Si", 0.7967, 0.7088, 0.9354], ["O", 0.738, 0.0529, 0.8607], ["O", 0.8227, 0.2511, 0.6861], ["O", 0.4115, 0.5966, 0.6834], ["O", 0.0927, 0.2982, 0.7662], ["O", 0.8123, 0.3147, 0.8386], ["O", 0.4479, 0.0586, 0.7813], ["Ta", 0.5234, 0.9745, 0.8768], ["Ta", 0.4939, 0.8616, 0.9391], ["O", 0.0291, 0.9997, 0.9632], ["Ta", 0.7983, 0.662, 0.659], ["O", 0.2189, 0.0065, 0.7505], ["O", 0.823, 0.8434, 0.9172], ["O", 0.0908, 0.5199, 0.6147], ["Si", 0.8226, 0.8877, 0.709], ["Si", 0.1612, 0.1382, 0.9513], ["O", 0.8854, 0.5203, 0.7938], ["O", 0.1242, 0.2663, 0.962], ["O", 0.0002, 0.7549, 0.76], ["O", 0.4775, 0.0032, 0.6217], ["Si", 0.9301, 0.1923, 0.6941], ["Si", 0.1576, 0.6479, 0.9496], ["O", 0.2797, 0.8593, 0.8125], ["O", 0.3189, 0.303, 0.6674], ["O", 0.1589, 0.3251, 0.6237], ["Si", 0.6666, 0.6468, 0.8384], ["O", 0.4936, 0.4812, 0.7839], ["Ta", 0.5561, 0.8203, 0.642], ["O", 0.5078, 0.5115, 0.8419], ["Si", 0.0446, 0.3768, 0.6311], ["Si", 0.5328, 0.4316, 0.754], ["O", 0.0327, 0.3124, 0.7161], ["Ta", 0.9694, 0.2822, 0.9377], ["Ta", 0.4335, 0.9575, 0.6928], ["O", 0.0321, 0.0055, 0.7822], ["O", 0.4715, 0.4794, 0.6227], ["O", 0.0225, 0.4833, 0.7548], ["O", 0.6212, 0.908, 0.9034], ["O", 0.1578, 0.8317, 0.6241], ["O", 0.9945, 0.7048, 0.6682], ["O", 0.5088, 0.2886, 0.8623], ["O", 0.5685, 0.934, 0.6728], ["O", 0.3473, 0.1408, 0.8205], ["O", 0.1307, 0.7631, 0.9638], ["Ta", 0.4623, 0.6623, 0.7228], ["O", 0.2606, 0.8398, 0.6764], ["O", 0.5897, 0.1535, 0.892], ["Ta", 0.0997, 0.217, 0.8897], ["O", 0.6287, 0.5108, 0.6766], ["O", 0.3862, 0.7753, 0.8581], ["O", 0.0244, 0.1718, 0.6707], ["O", 0.1461, 0.9879, 0.6661], ["O", 0.8902, 0.2518, 0.6224], ["O", 0.689, 0.9255, 0.6165], ["Ta", 0.9, 0.5599, 0.7541], ["Ta", 0.1551, 0.1449, 0.6486], ["O", 0.1247, 0.6264, 0.9168], ["O", 0.8356, 0.1861, 0.9646], ["O", 0.9126, 0.673, 0.9229], ["O", 0.4971, 0.035, 0.8394], ["O", 0.9776, 0.0265, 0.8706], ["O", 0.4209, 0.809, 0.7167], ["O", 0.0975, 0.5612, 0.8259], ["O", 0.7429, 0.4352, 0.8884], ["O", 0.2681, 0.2864, 0.8679], ["O", 0.6023, 0.2806, 0.6224], ["Si", 0.0516, 0.9215, 0.7551], ["O", 0.3065, 0.1624, 0.9635], ["Ta", 0.0602, 0.1793, 0.7951], ["Ta", 0.8014, 0.9292, 0.8864], ["Ta", 0.9065, 0.4465, 0.6798], ["O", 0.2183, 0.2815, 0.8148], ["O", 0.8895, 0.3742, 0.9195], ["O", 0.6647, 0.3935, 0.9625], ["O", 0.0366, 0.0409, 0.6202], ["Si", 0.4744, 0.1392, 0.6347], ["O", 0.8997, 0.5294, 0.7143], ["Si", 0.8596, 0.1969, 0.8452], ["O", 0.716, 0.7666, 0.8627], ["O", 0.8039, 0.4739, 0.6546], ["O", 0.7028, 0.4854, 0.7541], ["O", 0.3268, 0.6979, 0.9566], ["O", 0.7715, 0.5834, 0.8359]]}, "structure_after_r2scan": {"lattice_angstrom": [[9.567, 5.524, 0.0], [-9.567, 5.524, 0.0], [0.0, 0.0, 48.04]], "sites_fractional": [["Ga", 0.0088, 0.5062, 0.5813], ["Ga", 0.1687, 0.8378, 0.5859], ["Ga", 0.0047, 0.0057, 0.5827], ["Ga", 0.1697, 0.3362, 0.5831], ["Ga", 0.3341, 0.6709, 0.585], ["Ga", 0.3357, 0.1693, 0.584], ["Ga", 0.4985, 0.5019, 0.5847], ["Ga", 0.6729, 0.8459, 0.5808], ["Ga", 0.501, 0.001, 0.5834], ["Ga", 0.6622, 0.3285, 0.5861], ["Ga", 0.8342, 0.671, 0.5838], ["Ga", 0.8411, 0.1765, 0.5859], ["N", 0.1741, 0.6786, 0.57], ["N", 0.3334, 0.0028, 0.5707], ["N", 0.1733, 0.1724, 0.5702], ["N", 0.3343, 0.5048, 0.5712], ["N", 0.5003, 0.8362, 0.5696], ["N", 0.5015, 0.3374, 0.5709], ["N", 0.6663, 0.671, 0.5715], ["N", 0.8425, 0.0113, 0.5699], ["N", 0.6712, 0.1683, 0.5714], ["N", 0.8325, 0.4999, 0.5729], ["N", 0.0017, 0.836, 0.5711], ["N", 0.0047, 0.3358, 0.5688], ["Ga", 0.169, 0.6695, 0.5299], ["Ga", 0.3328, 0.9999, 0.5303], ["Ga", 0.1683, 0.168, 0.5298], ["Ga", 0.3332, 0.5009, 0.5304], ["Ga", 0.4989, 0.8336, 0.5296], ["Ga", 0.5001, 0.3336, 0.5304], ["Ga", 0.666, 0.6666, 0.5302], ["Ga", 0.8354, 0.003, 0.5297], ["Ga", 0.6679, 0.1669, 0.5307], ["Ga", 0.8323, 0.499, 0.5308], ["Ga", 0.001, 0.8337, 0.5303], ["Ga", 0.0002, 0.3325, 0.5294], ["N", 0.0, 0.5, 0.5167], ["N", 0.1667, 0.8333, 0.5167], ["N", 0.0, 0.0, 0.5167], ["N", 0.1667, 0.3333, 0.5167], ["N", 0.3333, 0.6667, 0.5167], ["N", 0.3333, 0.1667, 0.5167], ["N", 0.5, 0.5, 0.5167], ["N", 0.6667, 0.8333, 0.5167], ["N", 0.5, 0.0, 0.5167], ["N", 0.6667, 0.3333, 0.5167], ["N", 0.8333, 0.6667, 0.5167], ["N", 0.8333, 0.1667, 0.5167], ["Ga", 0.0, 0.5, 0.4759], ["Ga", 0.1667, 0.8333, 0.4759], ["Ga", 0.0, 0.0, 0.4759], ["Ga", 0.1667, 0.3333, 0.4759], ["Ga", 0.3333, 0.6667, 0.4759], ["Ga", 0.3333, 0.1667, 0.4759], ["Ga", 0.5, 0.5, 0.4759], ["Ga", 0.6667, 0.8333, 0.4759], ["Ga", 0.5, 0.0, 0.4759], ["Ga", 0.6667, 0.3333, 0.4759], ["Ga", 0.8333, 0.6667, 0.4759], ["Ga", 0.8333, 0.1667, 0.4759], ["N", 0.1667, 0.6667, 0.4626], ["N", 0.3333, 1.0, 0.4626], ["N", 0.1667, 0.1667, 0.4626], ["N", 0.3333, 0.5, 0.4626], ["N", 0.5, 0.8333, 0.4626], ["N", 0.5, 0.3333, 0.4626], ["N", 0.6667, 0.6667, 0.4626], ["N", 0.8333, 1.0, 0.4626], ["N", 0.6667, 0.1667, 0.4626], ["N", 0.8333, 0.5, 0.4626], ["N", 0.0, 0.8333, 0.4626], ["N", 1.0, 0.3333, 0.4626], ["Ga", 0.1667, 0.6667, 0.4219], ["Ga", 0.3333, 1.0, 0.4219], ["Ga", 0.1667, 0.1667, 0.4219], ["Ga", 0.3333, 0.5, 0.4219], ["Ga", 0.5, 0.8333, 0.4219], ["Ga", 0.5, 0.3333, 0.4219], ["Ga", 0.6667, 0.6667, 0.4219], ["Ga", 0.8333, 1.0, 0.4219], ["Ga", 0.6667, 0.1667, 0.4219], ["Ga", 0.8333, 0.5, 0.4219], ["Ga", 0.0, 0.8333, 0.4219], ["Ga", 1.0, 0.3333, 0.4219], ["N", 0.0, 0.5, 0.4085], ["N", 0.1667, 0.8333, 0.4085], ["N", 0.0, 0.0, 0.4085], ["N", 0.1667, 0.3333, 0.4085], ["N", 0.3333, 0.6667, 0.4085], ["N", 0.3333, 0.1667, 0.4085], ["N", 0.5, 0.5, 0.4085], ["N", 0.6667, 0.8333, 0.4085], ["N", 0.5, 0.0, 0.4085], ["N", 0.6667, 0.3333, 0.4085], ["N", 0.8333, 0.6667, 0.4085], ["N", 0.8333, 0.1667, 0.4085], ["Ga", 0.0, 0.5, 0.3678], ["Ga", 0.1667, 0.8333, 0.3678], ["Ga", 0.0, 0.0, 0.3678], ["Ga", 0.1667, 0.3333, 0.3678], ["Ga", 0.3333, 0.6667, 0.3678], ["Ga", 0.3333, 0.1667, 0.3678], ["Ga", 0.5, 0.5, 0.3678], ["Ga", 0.6667, 0.8333, 0.3678], ["Ga", 0.5, 0.0, 0.3678], ["Ga", 0.6667, 0.3333, 0.3678], ["Ga", 0.8333, 0.6667, 0.3678], ["Ga", 0.8333, 0.1667, 0.3678], ["N", 0.1667, 0.6667, 0.3545], ["N", 0.3333, 1.0, 0.3545], ["N", 0.1667, 0.1667, 0.3545], ["N", 0.3333, 0.5, 0.3545], ["N", 0.5, 0.8333, 0.3545], ["N", 0.5, 0.3333, 0.3545], ["N", 0.6667, 0.6667, 0.3545], ["N", 0.8333, 1.0, 0.3545], ["N", 0.6667, 0.1667, 0.3545], ["N", 0.8333, 0.5, 0.3545], ["N", 0.0, 0.8333, 0.3545], ["N", 1.0, 0.3333, 0.3545], ["H", 0.3333, 1.0, 0.3332], ["H", 0.1667, 0.1667, 0.3332], ["H", 0.3333, 0.5, 0.3332], ["H", 0.5, 0.8333, 0.3332], ["H", 0.6667, 0.6667, 0.3332], ["H", 0.6667, 0.1667, 0.3332], ["H", 0.8333, 0.5, 0.3332], ["H", 0.0, 0.8333, 0.3332], ["H", 1.0, 0.3333, 0.3332], ["Ga", 0.0033, 0.4946, 0.0013], ["Ga", 0.1604, 0.8256, 0.9999], ["Ga", 0.9976, 0.9926, 0.0004], ["Ga", 0.1601, 0.3231, 0.0], ["Ga", 0.3331, 0.6661, 0.0012], ["Ga", 0.3296, 0.1632, 0.0009], ["Ga", 0.4929, 0.49, 0.9991], ["Ga", 0.6632, 0.8253, 0.998], ["Ga", 0.4989, 0.0004, 0.0007], ["Ga", 0.6642, 0.337, 0.9984], ["Ga", 0.8305, 0.6663, 0.0012], ["Ga", 0.8287, 0.1617, 0.0019], ["N", 0.1676, 0.6628, 0.0144], ["N", 0.3292, 0.9939, 0.0126], ["N", 0.1631, 0.1624, 0.0148], ["N", 0.3272, 0.4955, 0.0117], ["N", 0.4992, 0.8321, 0.013], ["N", 0.497, 0.3281, 0.0141], ["N", 0.657, 0.659, 0.0134], ["N", 0.8279, 0.9921, 0.0124], ["N", 0.6636, 0.1688, 0.0128], ["N", 0.8365, 0.4996, 0.0123], ["N", 0.9993, 0.8293, 0.0145], ["N", 0.9978, 0.3273, 0.0144], ["Ga", 0.167, 0.6666, 0.0546], ["Ga", 0.3324, 0.9992, 0.0537], ["Ga", 0.1663, 0.1663, 0.0545], ["Ga", 0.3326, 0.499, 0.0535], ["Ga", 0.5005, 0.8333, 0.0539], ["Ga", 0.4998, 0.3328, 0.054], ["Ga", 0.6648, 0.6658, 0.0538], ["Ga", 0.8326, 0.9982, 0.0536], ["Ga", 0.666, 0.1678, 0.0538], ["Ga", 0.8336, 0.5, 0.0536], ["Ga", 0.0005, 0.8333, 0.0544], ["Ga", 0.0005, 0.3328, 0.0545], ["N", 0.0, 0.5, 0.0674], ["N", 0.1667, 0.8333, 0.0674], ["N", 0.0, 0.0, 0.0674], ["N", 0.1667, 0.3333, 0.0674], ["N", 0.3333, 0.6667, 0.0674], ["N", 0.3333, 0.1667, 0.0674], ["N", 0.5, 0.5, 0.0674], ["N", 0.6667, 0.8333, 0.0674], ["N", 0.5, 0.0, 0.0674], ["N", 0.6667, 0.3333, 0.0674], ["N", 0.8333, 0.6667, 0.0674], ["N", 0.8333, 0.1667, 0.0674], ["Ga", 0.0, 0.5, 0.1081], ["Ga", 0.1667, 0.8333, 0.1081], ["Ga", 0.0, 0.0, 0.1081], ["Ga", 0.1667, 0.3333, 0.1081], ["Ga", 0.3333, 0.6667, 0.1081], ["Ga", 0.3333, 0.1667, 0.1081], ["Ga", 0.5, 0.5, 0.1081], ["Ga", 0.6667, 0.8333, 0.1081], ["Ga", 0.5, 0.0, 0.1081], ["Ga", 0.6667, 0.3333, 0.1081], ["Ga", 0.8333, 0.6667, 0.1081], ["Ga", 0.8333, 0.1667, 0.1081], ["N", 0.1667, 0.6667, 0.1214], ["N", 0.3333, 1.0, 0.1214], ["N", 0.1667, 0.1667, 0.1214], ["N", 0.3333, 0.5, 0.1214], ["N", 0.5, 0.8333, 0.1214], ["N", 0.5, 0.3333, 0.1214], ["N", 0.6667, 0.6667, 0.1214], ["N", 0.8333, 1.0, 0.1214], ["N", 0.6667, 0.1667, 0.1214], ["N", 0.8333, 0.5, 0.1214], ["N", 0.0, 0.8333, 0.1214], ["N", 1.0, 0.3333, 0.1214], ["Ga", 0.1667, 0.6667, 0.1622], ["Ga", 0.3333, 1.0, 0.1622], ["Ga", 0.1667, 0.1667, 0.1622], ["Ga", 0.3333, 0.5, 0.1622], ["Ga", 0.5, 0.8333, 0.1622], ["Ga", 0.5, 0.3333, 0.1622], ["Ga", 0.6667, 0.6667, 0.1622], ["Ga", 0.8333, 1.0, 0.1622], ["Ga", 0.6667, 0.1667, 0.1622], ["Ga", 0.8333, 0.5, 0.1622], ["Ga", 0.0, 0.8333, 0.1622], ["Ga", 1.0, 0.3333, 0.1622], ["N", 0.0, 0.5, 0.1755], ["N", 0.1667, 0.8333, 0.1755], ["N", 0.0, 0.0, 0.1755], ["N", 0.1667, 0.3333, 0.1755], ["N", 0.3333, 0.6667, 0.1755], ["N", 0.3333, 0.1667, 0.1755], ["N", 0.5, 0.5, 0.1755], ["N", 0.6667, 0.8333, 0.1755], ["N", 0.5, 0.0, 0.1755], ["N", 0.6667, 0.3333, 0.1755], ["N", 0.8333, 0.6667, 0.1755], ["N", 0.8333, 0.1667, 0.1755], ["Ga", 0.0, 0.5, 0.2162], ["Ga", 0.1667, 0.8333, 0.2162], ["Ga", 0.0, 0.0, 0.2162], ["Ga", 0.1667, 0.3333, 0.2162], ["Ga", 0.3333, 0.6667, 0.2162], ["Ga", 0.3333, 0.1667, 0.2162], ["Ga", 0.5, 0.5, 0.2162], ["Ga", 0.6667, 0.8333, 0.2162], ["Ga", 0.5, 0.0, 0.2162], ["Ga", 0.6667, 0.3333, 0.2162], ["Ga", 0.8333, 0.6667, 0.2162], ["Ga", 0.8333, 0.1667, 0.2162], ["N", 0.1667, 0.6667, 0.2296], ["N", 0.3333, 1.0, 0.2296], ["N", 0.1667, 0.1667, 0.2296], ["N", 0.3333, 0.5, 0.2296], ["N", 0.5, 0.8333, 0.2296], ["N", 0.5, 0.3333, 0.2296], ["N", 0.6667, 0.6667, 0.2296], ["N", 0.8333, 1.0, 0.2296], ["N", 0.6667, 0.1667, 0.2296], ["N", 0.8333, 0.5, 0.2296], ["N", 0.0, 0.8333, 0.2296], ["N", 1.0, 0.3333, 0.2296], ["H", 0.3333, 1.0, 0.2508], ["H", 0.1667, 0.1667, 0.2508], ["H", 0.3333, 0.5, 0.2508], ["H", 0.5, 0.8333, 0.2508], ["H", 0.6667, 0.6667, 0.2508], ["H", 0.6667, 0.1667, 0.2508], ["H", 0.8333, 0.5, 0.2508], ["H", 0.0, 0.8333, 0.2508], ["H", 1.0, 0.3333, 0.2508], ["Ta", 0.4602, 0.4845, 0.661], ["O", 0.51, 0.3151, 0.9166], ["Si", 0.5662, 0.4253, 0.943], ["O", 0.1368, 0.3662, 0.9114], ["Si", 0.1364, 0.8362, 0.6565], ["O", 0.9967, 0.6125, 0.8651], ["O", 0.4644, 0.1113, 0.6681], ["Si", 0.1062, 0.4083, 0.7423], ["O", 0.9087, 0.1259, 0.912], ["O", 0.5163, 0.7108, 0.7626], ["O", 0.9442, 0.9085, 0.7316], ["O", 0.2616, 0.5283, 0.7369], ["O", 0.4605, 0.4505, 0.9621], ["Ta", 0.942, 0.5491, 0.9015], ["O", 0.6502, 0.7142, 0.8098], ["Ta", 0.387, 0.3107, 0.839], ["Ta", 0.8918, 0.5027, 0.8326], ["O", 0.8996, 0.1464, 0.8147], ["Si", 0.5933, 0.3007, 0.8904], ["O", 0.3991, 0.8954, 0.9068], ["O", 0.4517, 0.0648, 0.7255], ["O", 0.6602, 0.7727, 0.7169], ["O", 0.0001, 0.271, 0.8622], ["O", 0.8247, 0.6883, 0.622], ["O", 0.615, 0.8223, 0.9602], ["O", 0.0551, 0.433, 0.6634], ["O", 0.4322, 0.2549, 0.7556], ["O", 0.8198, 0.7292, 0.9672], ["O", 0.5057, 0.9972, 0.9613], ["O", 0.3289, 0.1452, 0.6239], ["O", 0.6539, 0.5744, 0.9262], ["O", 0.4864, 0.4917, 0.7296], ["Si", 0.3864, 0.0916, 0.753], ["O", 0.1618, 0.1355, 0.9176], ["Ta", 0.2792, 0.6975, 0.8268], ["O", 0.3951, 0.7035, 0.6223], ["O", 0.8538, 0.8249, 0.6812], ["O", 0.8342, 0.0362, 0.7081], ["Si", 0.3983, 0.0252, 0.8137], ["O", 0.0637, 0.4916, 0.9639], ["Si", 0.5102, 0.6328, 0.7904], ["O", 0.6268, 0.7044, 0.6515], ["O", 0.3768, 0.6262, 0.8078], ["Si", 0.8002, 0.7072, 0.9349], ["O", 0.7383, 0.0479, 0.8606], ["O", 0.8199, 0.2459, 0.6861], ["O", 0.409, 0.5931, 0.6842], ["O", 0.0912, 0.2907, 0.7659], ["O", 0.81, 0.3074, 0.8381], ["O", 0.4459, 0.0535, 0.7811], ["Ta", 0.5226, 0.9705, 0.8766], ["Ta", 0.4968, 0.861, 0.9394], ["O", 0.027, 0.0013, 0.9632], ["Ta", 0.7954, 0.6584, 0.6591], ["O", 0.2151, 0.9954, 0.7502], ["O", 0.8225, 0.8425, 0.9176], ["O", 0.0858, 0.5162, 0.615], ["Si", 0.8195, 0.8822, 0.7093], ["Si", 0.1612, 0.138, 0.9513], ["O", 0.8769, 0.5097, 0.7944], ["O", 0.1273, 0.2686, 0.9615], ["O", 0.9945, 0.7454, 0.7604], ["O", 0.4767, 0.0008, 0.6215], ["Si", 0.9276, 0.1876, 0.6942], ["Si", 0.16, 0.6489, 0.9497], ["O", 0.2779, 0.8549, 0.8127], ["O", 0.3161, 0.3008, 0.6671], ["O", 0.1577, 0.3227, 0.6235], ["Si", 0.6664, 0.6449, 0.8386], ["O", 0.4892, 0.4757, 0.7845], ["Ta", 0.555, 0.8203, 0.6419], ["O", 0.5083, 0.5091, 0.8423], ["Si", 0.0421, 0.3729, 0.6311], ["Si", 0.5256, 0.424, 0.7545], ["O", 0.0313, 0.309, 0.7159], ["Ta", 0.9709, 0.2813, 0.9372], ["Ta", 0.4315, 0.9554, 0.6927], ["O", 0.0305, 0.9971, 0.7822], ["O", 0.4704, 0.4772, 0.6226], ["O", 0.0121, 0.4707, 0.7551], ["O", 0.6226, 0.9082, 0.9037], ["O", 0.1571, 0.8293, 0.624], ["O", 0.9923, 0.7011, 0.6679], ["O", 0.5121, 0.2877, 0.8614], ["O", 0.5677, 0.934, 0.6729], ["O", 0.3466, 0.1356, 0.8208], ["O", 0.1343, 0.7655, 0.9636], ["Ta", 0.4579, 0.6586, 0.7232], ["O", 0.2593, 0.8359, 0.6761], ["O", 0.5916, 0.1518, 0.891], ["Ta", 0.101, 0.2146, 0.8893], ["O", 0.6254, 0.5059, 0.6761], ["O", 0.3831, 0.7742, 0.8584], ["O", 0.0212, 0.1671, 0.6707], ["O", 0.1442, 0.9843, 0.666], ["O", 0.8886, 0.2465, 0.6223], ["O", 0.6892, 0.9218, 0.6165], ["Ta", 0.8924, 0.5502, 0.7543], ["Ta", 0.1529, 0.1414, 0.6486], ["O", 0.1295, 0.6272, 0.9168], ["O", 0.839, 0.1884, 0.9644], ["O", 0.9176, 0.6766, 0.9213], ["O", 0.4994, 0.0313, 0.8387], ["O", 0.9791, 0.0224, 0.871], ["O", 0.4191, 0.8063, 0.7169], ["O", 0.0925, 0.556, 0.8253], ["O", 0.7493, 0.4332, 0.8867], ["O", 0.2694, 0.282, 0.8678], ["O", 0.6019, 0.2775, 0.6222], ["Si", 0.0477, 0.9122, 0.7553], ["O", 0.3058, 0.1604, 0.9634], ["Ta", 0.0572, 0.1711, 0.7949], ["Ta", 0.8022, 0.9276, 0.8864], ["Ta", 0.9049, 0.4422, 0.6799], ["O", 0.2147, 0.2716, 0.815], ["O", 0.8924, 0.3747, 0.9191], ["O", 0.6657, 0.3889, 0.962], ["O", 0.0359, 0.0387, 0.62], ["Si", 0.4731, 0.137, 0.6346], ["O", 0.8961, 0.5259, 0.7145], ["Si", 0.8586, 0.1914, 0.8447], ["O", 0.7153, 0.7654, 0.8628], ["O", 0.8027, 0.4693, 0.6548], ["O", 0.6947, 0.4746, 0.7542], ["O", 0.3285, 0.6978, 0.957], ["O", 0.7735, 0.5851, 0.8363]]}, "definitions": "The barrier for holes is the channel's valence edge less the insulator's, and that for electrons is the insulator's conduction edge less the channel's. By our own rule, the glass's valence edge passes over one filled level for every 20 anions, which in oxides usually puts it 0.2 to 0.7 eV under the highest, and with nitrogen can put it further. Its conduction edge passes over up to as many empty levels that are spread over fewer than ten atoms.", "run_times": ["r²SCAN and HSE06 on the channel's crystal (4 atoms): 11 s on 16 vCPUs (Intel Xeon).", "melt, quench and vibrations of the glass with PET-MAD, 6 runs (104 atoms): 1,718 to 2,191 s each on 4 vCPUs (AMD EPYC).", "r²SCAN relaxation of the glass in the DFT code, 6 runs (104 atoms): 182 to 539 s each on 16 vCPUs (AMD EPYC, Intel Xeon).", "levels of the glass in the DFT code, once with HSE06 and twice with dielectric-dependent PBE0, 6 runs (104 atoms): 229 to 577 s each on 16 vCPUs (AMD EPYC, Intel Xeon).", "melt and quench of the insulator on the channel with PET-MAD, 10 runs (294 atoms): 767 to 2,152 s each on 16 vCPUs (AMD EPYC, Intel Xeon).", "r²SCAN relaxation of the stack in the DFT code, 10 runs (384 atoms): 377 to 738 s each on 16 vCPUs (AMD EPYC, Intel Xeon)."]}